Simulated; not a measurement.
{"formula": "Na2Mn(SO4)2", "space_group": "C2/c", "property": "effective masses", "method": {"name": "r²SCAN+U without spin–orbit coupling or phonons, as the bare bands' conductivity masses, averaged over each edge's carriers at 300 K", "program": "The DFT code and BoltzTraP2 26.3.1"}, "notes": ["A carrier's mass is the harmonic mean over directions.", "The distance to the next band is the least at one k-point, among the states within 0.1 eV of the edge.", "The moments are held in their order, which a real crystal may have lost at 300 K. Another order, even of nearly the same energy, can halve or double a heavy mass.", "Values are capped at 50 mₑ. A heavier mass is only rough, and the interpolation's noise can make it far too light.", "These masses can depend strongly on the U, and with the same U two codes differed by a quarter in one of our tests. Real carriers in such a crystal may hop as small polarons, which are left out.", "The remaining notes are on the crystal's structure and ground state.", "In our tests on oxides of divalent Mn or Ni, the gap in r²SCAN with a U was mostly too narrow, by up to 1.8 eV.", "r²SCAN+U can choose the wrong magnetic order, or give one to a crystal that really has none."], "caution": "Some of these results are doubtful; see the notes after them.", "structure": {"cell": {"a": 10.067, "b": 8.132, "c": 8.676, "beta": 116.68}, "sites": [["Na", "8f", 0.137, 0.0532, 0.4404], ["Mn", "4e", 0, 0.5789, 0.25], ["S", "8f", 0.1901, 0.2865, 0.1872], ["O", "8f", 0.1111, 0.1277, 0.141], ["O", "8f", 0.1464, 0.3949, 0.0357], ["O", "8f", 0.1464, 0.2389, 0.7308], ["O", "8f", 0.1543, 0.369, 0.3173]], "relaxed_in": "r²SCAN+U (U = 1.7 eV on Mn)", "starting_structure": "a measured one from the Crystallography Open Database"}, "values": {"electron_mass_mₑ": 0.58, "electron_masses_by_direction_mₑ": {"at 5° from the normal to the bc plane": 0.54, "at 5° from c": 0.6, "along b": 0.61}, "electron_density_of_states_mass_mₑ": 0.57, "effective_density_of_conduction_states_at_300_K_per_cm3": 1.1e+19, "distance_to_the_next_conduction_band_of_its_spin_eV": 0.36, "hole_mass_mₑ": 9.4, "hole_masses_by_direction_mₑ": {"along a": 3.5, "along b": 44, "normal to the ab plane": "over 50"}, "hole_density_of_states_mass_mₑ": 12, "effective_density_of_valence_states_at_300_K_per_cm3": 1.1e+21, "distance_to_the_next_valence_band_of_its_spin_eV": 0.0}, "ground_state": {"method": "r²SCAN+U", "program": "dft", "energy_above_hull_meV_per_atom": 1, "magnetic_order": "antiferromagnetic"}, "notes_on_the_results": {"notes": ["Holes: 3.48 mₑ along a, 44.4 along b and 94 normal to the ab plane, with a harmonic mean of 9.36. Their density-of-states mass, with all bands and valleys, is 12.1 mₑ. At the edge's own wavevector, the next band of its spin lies 0.03 eV lower. Among the states within 0.1 eV of the edge, that vertical distance falls to zero.", "The magnetic cell is twice as large as the crystal's primitive cell. That folds the bands, so the next band can be the same one, brought from another wavevector."], "on_the_method": {"known_error": "We have no test on magnets or on bands as narrow as its holes', whose masses depend strongly on the functional and the U, and whose real carriers often hop as small polarons."}}, "run_times": {"this_property": ["r²SCAN+U single point with band energies, 8 runs (52 atoms, 72 k-points, spin-polarised): from 27 s (bands at 1 k-point) to 3.1 min (bands at 160 k-points) on 16 vCPUs (AMD EPYC), summing to 18 min.", "BoltzTraP2, band interpolation and Boltzmann transport (52 atoms, 16 bands, 319 irreducible k-points): 5 s on 4 vCPUs (AMD EPYC).", "Together these used 4.9 vCPU-hours."]}}